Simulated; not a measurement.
{"formula": "NaIn2PaSe4", "space_group": "P2/m", "property": "effective masses", "method": {"name": "r²SCAN+rVV10 without spin–orbit coupling or phonons, as the bare bands' conductivity masses, averaged over each edge's carriers at 300 K", "program": "The DFT code and BoltzTraP2 26.3.1"}, "notes": ["A carrier's mass is the harmonic mean over directions.", "The distance to the next band is the least at one k-point, among the states within 0.1 eV of the edge.", "In reality an actinide's 5f bands are much changed by spin–orbit coupling and by correlation, which are left out, so the figures for any edge that is made of them are only a rough guide.", "Coordinates of k are in the reciprocal axes of the conventional cell.", "The remaining notes are on the crystal's structure and ground state.", "Few compounds of Pa have been made, so a missing competing phase is likelier than usual.", "The ground state's two gaps alone don't show whether spin–orbit coupling has inverted the bands.", "With spin–orbit coupling a gap in r²SCAN+rVV10 is usually too narrow, unless the bands are inverted, so it needn't be nearer the real one than the gap without."], "caution": "Some of these results are doubtful; see the notes after them.", "values": {"electron_mass_mₑ": 4.2, "electron_masses_by_direction_mₑ": {"at 2° from [101]": 2.4, "along b": 4.0, "at 9° from [10−1]": 19}, "electron_density_of_states_mass_mₑ": 5.9, "effective_density_of_conduction_states_at_300_K_per_cm3": 3.6e+20, "conduction_bottom_at": "near k = (0.5, 0.36, −0.5)", "distance_to_the_next_conduction_band_eV": 0.08, "hole_mass_mₑ": 0.78, "hole_masses_by_direction_mₑ": {"at 6° from the normal to the ab plane": 0.35, "along b": 1.4, "at 6° from a": 3.9}, "hole_density_of_states_mass_mₑ": 1.2, "effective_density_of_valence_states_at_300_K_per_cm3": 3.4e+19, "valence_top_at": "zone-boundary point k = (0, 0, 0.5)", "distance_to_the_next_valence_band_eV": 0.9}, "structure": {"cell": {"a": 7.081, "b": 4.188, "c": 7.895, "beta": 106.9}, "sites": [["Na", "1a", 0, 0, 0], ["In", "1f", 0, 0.5, 0.5], ["In", "1g", 0.5, 0, 0.5], ["Pa", "1e", 0.5, 0.5, 0], ["Se", "2m", 0.2794, 0, 0.7886], ["Se", "2n", 0.2689, 0.5, 0.2181]], "relaxed_in": "r²SCAN+rVV10", "starting_structure": "a calculated one from the Alexandria database"}, "ground_state": {"method": "r²SCAN+rVV10", "program": "dft", "energy_above_hull_meV_per_atom": 102, "magnetic_order": "none"}, "notes_on_the_results": {"notes": ["The gap of these bands, 0.28 eV, is well under HSE06's with spin–orbit coupling, 0.69, so their edges may be other states than the real ones, or have other shapes.", "The remaining notes are on the crystal's structure and ground state.", "In r²SCAN+rVV10, a gap as narrow as this crystal's is often half the real one, or less."], "on_the_method": {"known_error": "We have no test on bands as narrow as its electrons', whose masses depend strongly on the functional, and whose real carriers often hop as small polarons."}}, "run_times": {"this_property": ["r²SCAN+rVV10 single point with band energies, 5 runs (8 atoms, 100 k-points): from 15 s (bands at 320 k-points) to 22 s (bands at 261 k-points) on 16 vCPUs (Intel Xeon), summing to 96 s.", "r²SCAN+rVV10 single point with band energies (8 atoms, 100 k-points, bands at 1 k-point): 21 s on 4 vCPUs (Intel Xeon).", "BoltzTraP2, band interpolation and Boltzmann transport (8 atoms, 5 bands, 589 irreducible k-points): 8 s on 4 vCPUs (AMD EPYC).", "Together these used 28 vCPU-minutes."]}}